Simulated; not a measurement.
{"formula": "Zr2N2S", "space_group": "P6_3/mmc", "property": "Seebeck coefficient against doping and temperature", "of": {"carriers": "electrons"}, "method": {"name": "Boltzmann equation at a constant relaxation time, on r²SCAN's bands with spin–orbit coupling", "program": "The DFT code and BoltzTraP2 26.3.1", "known_error": "In our tests on 18 doped crystals with gaps under 1 eV in r²SCAN, it missed 76 measured coefficients by 24 μV/K in the median, and nine in ten by under 100. Our checks add no k-points between the lines that a note describes, so a value can occasionally be off by several times what they show, above all where many bands cross near an edge, as in a supercell."}, "notes": ["Each mass is that of one parabolic band with as many electrons and the same conductivity or Seebeck coefficient. Those are of the electrons alone, and count the undoped crystal's own among them.", "The values without an axis are for grains of all orientations side by side.", "While one sign of carrier conducts, the coefficient depends on how the relaxation time changes with energy, and not on its length. The second set of values has scattering in proportion to the density of states, which in doped crystals missed measurements by more, nearly always falling short, and sometimes had the wrong sign.", "The highest power factor is sought among the dopings of 10¹⁷ to 10²¹ per cm³ that give the coefficient the carriers' own sign, and leave the Fermi level within 0.5 eV of the gap.", "Doping only moves the Fermi level in the static crystal's bands, which is crude at 10²¹ per cm³. Phonon drag and polarons are left out, and whether the crystal can be so doped or so heated isn't calculated."], "caution": "Some of these results are doubtful; see the notes after them.", "values": {"net_doping_per_cm3": [1e+18, 1e+19, 1e+20, 1e+21], "seebeck_coefficient_microvolt_per_K": {"300 K": [-455, -261, -97, -25], "600 K": [-545, -348, -164, -49], "900 K": [-552, -400, -211, -71]}, "seebeck_coefficient_with_scattering_by_density_of_states_microvolt_per_K": {"300 K": [-410, -218, -66, -11], "600 K": [-497, -301, -123, -23], "900 K": [-477, -350, -164, -35]}, "seebeck_coefficient_by_axis_microvolt_per_K": {"a": {"300 K": [-456, -262, -98, -24], "600 K": [-547, -350, -166, -48], "900 K": [-566, -403, -214, -72]}, "c": {"300 K": [-453, -259, -93, -28], "600 K": [-535, -338, -150, -52], "900 K": [-474, -384, -194, -68]}}, "conductivity_over_relaxation_time_1e18_per_ohm_m_s": {"300 K": [0.064, 0.64, 6.2, 52], "600 K": [0.062, 0.62, 6.0, 51], "900 K": [0.064, 0.59, 5.8, 51]}, "conductivity_over_relaxation_time_by_axis_1e18_per_ohm_m_s": {"a": {"300 K": [0.079, 0.79, 7.7, 68], "600 K": [0.077, 0.77, 7.6, 67], "900 K": [0.08, 0.75, 7.4, 66]}, "c": {"300 K": [0.033, 0.33, 3.1, 20], "600 K": [0.03, 0.3, 2.8, 20], "900 K": [0.031, 0.27, 2.6, 19]}}, "undoped_seebeck_coefficient_microvolt_per_K": {"600 K": -106, "900 K": -99}, "undoped_seebeck_coefficient_with_scattering_by_density_of_states_microvolt_per_K": {"600 K": 158, "900 K": 81}, "undoped_seebeck_coefficient_by_axis_microvolt_per_K": {"a": {"600 K": -265, "900 K": -216}, "c": {"600 K": 314, "900 K": 226}}, "undoped_conductivity_over_relaxation_time_1e18_per_ohm_m_s": {"600 K": 0.00068, "900 K": 0.022}, "undoped_conductivity_over_relaxation_time_by_axis_1e18_per_ohm_m_s": {"a": {"600 K": 0.00074, "900 K": 0.024}, "c": {"600 K": 0.00056, "900 K": 0.018}}, "undoped_carriers_of_each_sign_per_cm3": {"600 K": 6000000000000000.0, "900 K": 2.1e+17}, "fermi_level_above_the_conduction_band_bottom_eV": {"300 K": [-0.07, -0.01, 0.1, 0.44], "600 K": [-0.2, -0.08, 0.08, 0.44], "900 K": [-0.34, -0.17, 0.04, 0.43]}, "conductivity_mass_in_electron_masses": {"300 K": [0.44, 0.44, 0.45, 0.54], "600 K": [0.46, 0.46, 0.47, 0.55], "900 K": [0.47, 0.48, 0.49, 0.56]}, "seebeck_mass_in_electron_masses": {"300 K": [0.74, 0.74, 0.75, 0.83], "600 K": [0.75, 0.75, 0.75, 0.82], "900 K": [0.75, 0.75, 0.76, 0.81]}, "highest_power_factor_over_relaxation_time_1e10_W_per_m_K2_s": {"300 K": 6.1, "600 K": 16, "900 K": 29}, "doping_at_that_power_factor_per_cm3": {"300 K": 5e+19, "600 K": 1e+20, "900 K": 3e+20}, "seebeck_coefficient_at_that_power_factor_microvolt_per_K": {"300 K": -134, "600 K": -140, "900 K": -136}, "gap_of_these_bands_eV": 0.9}, "structure": {"cell": {"a": 3.617, "c": 12.87}, "sites": [["Zr", "4f", "1/3", "2/3", 0.1021], ["N", "4f", "1/3", "2/3", 0.5677], ["S", "2b", 0, 0, 0.25]], "relaxed_in": "r²SCAN", "starting_structure": "a measured one from the Crystallography Open Database"}, "ground_state": {"method": "r²SCAN", "program": "dft", "energy_above_hull_meV_per_atom": 0, "magnetic_order": "none"}, "notes_on_the_results": {"notes": ["The undoped crystal's own electrons and holes change the coefficient by 10 μV/K or more up to 10¹⁸ per cm³ at 900 K, and the second set's often at heavier doping and lower temperature too. Those values hang on the gap, and on giving electrons and holes the same relaxation time. r²SCAN usually makes a gap too narrow. HSE06 gives these bands a gap of 1.43 eV.", "The bands have a gap of 0.90 eV, against a gap of 0.90 eV without spin–orbit coupling.", "The sums count the calculated bands' states within 1.2 eV of the band edges, with BoltzTraP2's limit on the Fermi function's argument (fd._FD_XMAX) set to 60. For the second set, our script finds the mean squared velocity at each energy in bins of 0.005 meV, on up to eight randomly shifted k-meshes.", "BoltzTraP2 interpolated the bands from 141 k-points that symmetry leaves distinct, and misses further points near the edges by about 1 meV. The crystal's lattice planes lie up to 12.9 Å apart, so each k-point near a band edge was put on a line of 12 across the zone, at right angles to those planes. As a check, the sums were repeated with lines of half as many, and with a Fourier series that is smoother from one line to the next, each time with other random shifts. That changes the given tables of Seebeck coefficients and conductivities by 3% or less, with a coefficient's size taken as at least 86 μV/K and at most 500.", "The undoped values hang on the gap, and the coefficient above all on the assumption that electrons and holes have the same relaxation time. At 600 and 900 K the two sets disagree even in its sign, so the bands alone don't settle it. At 600 K they hold only for a perfect crystal, since a real one's defects can outnumber so few carriers. At 300 K so few carriers cross the gap that they aren't given.", "The remaining notes are on the crystal's structure and ground state.", "At its size, the gap in r²SCAN is typically 20 to 40% too narrow, by our tests, and can be under half the real one."]}, "run_times": {"this_property": ["r²SCAN+SOC single point with band energies, 3 runs (10 atoms, 98 k-points): from 7 s (bands at 17 k-points) to 11 s (bands at 74 k-points) on 16 vCPUs (AMD EPYC), summing to 28 s.", "r²SCAN+SOC single point with band energies (10 atoms, 98 k-points, bands at 68 k-points): 79 s on 4 vCPUs (Intel Xeon).", "BoltzTraP2, band interpolation and Boltzmann transport, 3 runs (10 atoms, 9 bands): from 22 s to 24 s (both of those: 141 irreducible k-points) on 4 vCPUs (AMD EPYC), summing to 69 s.", "Together these used 17 vCPU-minutes."]}}